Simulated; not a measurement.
{"formula": "Cs2NbI4Br2", "space_group": "I4/mmm", "property": "altermagnetism and spin splitting", "method": {"name": "r²SCAN+rVV10", "program": "dft", "known_error": "Its classing of a given order agreed with a second analysis for all 137 antiferromagnets in our tests, so it is as sure as the calculated order and structure."}, "notes": ["In the calculated order, spins are opposed in half of the Nb–Nb pairs at 7.86 Å and in all at 8.25 Å. The real crystal's pattern can be another.", "The values leave out spin–orbit coupling.", "The remaining notes are on the crystal's structure and ground state.", "Without a U, the gap in r²SCAN+rVV10 of a compound with moments on an open d shell can be several times too narrow.", "r²SCAN+rVV10 can choose the wrong magnetic order, or give one to a crystal that really has none."], "structure": {"cell": {"a": 8.252, "c": 10.537}, "sites": [["Cs", "4d", 0, 0.5, 0.25], ["Nb", "2a", 0, 0, 0], ["I", "8h", 0.2436, 0.2436, 0], ["Br", "4e", 0, 0, 0.24]], "relaxed_in": "r²SCAN+rVV10", "starting_structure": "a calculated one, made by putting other elements into a structure from the Materials Project or the Crystallography Open Database and relaxing it with the learned potential PET-OMat"}, "values": {"is_altermagnet": false, "largest_spin_moment_within_a_sphere_μB": 0.67}, "ground_state": {"method": "r²SCAN+rVV10", "program": "dft", "energy_above_hull_meV_per_atom": 0, "magnetic_order": "antiferromagnetic"}, "notes_on_the_results": {"notes": ["It isn't an altermagnet, since a translation takes one spin's atoms to the other's, which makes the two spins' bands the same at every k-point. None of the orders that were searched is one."]}}